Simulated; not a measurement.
{"formula": "CaYIn2Te4", "space_group": "P2/m", "property": "plasma frequency and Fermi velocity", "method": {"name": "r²SCAN+rVV10", "program": "The DFT code and BoltzTraP2 26.3.1", "known_error": "In our tests on 28 metals, its plasma frequencies missed the measured ones by 13% in the median and were mostly too high, most of all in the magnets Fe and FeSn, at 1.7 and 2.6 times the measured."}, "notes": ["BoltzTraP2 interpolated the bands from 225 irreducible k-points. The sums over the Fermi surface are at 300 K, without spin–orbit coupling. The plasma frequency is Drude's, unscreened. All electrons are taken to have one mean free path λ, which isn't calculated. Correlations that make electrons heavier are left out."], "structure": {"cell": {"a": 7.697, "b": 4.384, "c": 8.021, "beta": 108.28}, "sites": [["Ca", "1a", 0, 0, 0], ["Y", "1e", 0.5, 0.5, 0], ["In", "1f", 0, 0.5, 0.5], ["In", "1g", 0.5, 0, 0.5], ["Te", "2m", 0.2643, 0, 0.7655], ["Te", "2n", 0.2579, 0.5, 0.2411]], "relaxed_in": "r²SCAN+rVV10", "starting_structure": "a calculated one from the Alexandria database"}, "values": {"plasma_frequency_eV": 1.74, "rms_fermi_velocity_1e5_m_per_s": 2.73, "resistivity_times_mean_free_path_1e-16_ohm_m2": 52.9, "lowest_plasma_frequency_eV": 1.34, "highest_plasma_frequency_eV": 2.05, "resistivity_times_mean_free_path_along_best_axis_1e-16_ohm_m2": 41.3, "resistivity_times_mean_free_path_along_worst_axis_1e-16_ohm_m2": 75.9}, "ground_state": {"method": "r²SCAN+rVV10", "program": "dft", "energy_above_hull_meV_per_atom": 86, "magnetic_order": "none"}, "notes_on_the_results": {"notes": ["The plasma frequency is 2.05 eV along b, 1.75 at 2° from c and 1.34 at 2° from the normal to the bc plane, with a root mean square of 1.74. On their own k-mesh, these sums have 0.50 states per eV and atom at the Fermi level.", "The resistivity times λ is 41.3 × 10⁻¹⁶ Ω m² along b, 51.9 at 3° from c and 75.9 at 3° from the normal to the bc plane, with a harmonic mean of 52.9."]}, "run_times": {"this_property": ["r²SCAN+rVV10 single point with band energies, 3 runs (8 atoms, 168 k-points): from 11 s (bands at 88 k-points) to 18 s (bands at 320 k-points) on 16 vCPUs (AMD EPYC), summing to 40 s.", "BoltzTraP2, band interpolation and Boltzmann transport, 2 runs (8 atoms, 2 bands): 3 s (88 irreducible k-points) and 3 s (225 irreducible k-points) on 4 vCPUs (AMD EPYC).", "Together these used 11 vCPU-minutes."]}}